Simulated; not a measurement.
{"formula": "AgInS2", "space_group": "R-3m", "property": "surface energy and band edges", "of": {"face": "(1 0 -1 1)", "termination": "half a plane of Ag, with S at 0.79 Å beneath it as cut"}, "method": {"name": "r²SCAN on a slab, with HSE06 for the band edges that are marked so", "program": "dft", "known_error": "In our tests on ten faces, ionisation energies were on average 0.4 eV off in HSE06 and 0.8 in r²SCAN, and up to 1.1 and 1.7 too low (MgO), and seven faces' affinities 0.3 and 0.4 eV off on average, and up to 0.9 and 1.2; the surface energy is untested."}, "notes": ["The cut leaves half of one plane on each side, and a face that ends in a whole plane can have very different values.", "The cut breaks 12.2 Ag–S (2.78 Å) and 8.1 In–S (2.65 Å) bonds per nm², for the two new faces together.", "The slab is bare and stoichiometric. A learned potential (PET-OMat) chose its cut and starting positions, from which r²SCAN relaxed it, with its middle held. A reconstruction may have been missed.", "The remaining notes are on the crystal's structure and ground state.", "The measured crystal that matches it was made under high pressure, and may be only metastable at normal pressure.", "A real form can lie above another if it is made at high pressure or temperature. DFT can also misrank two forms, as r²SCAN puts rutile above anatase, and hcp Co above bcc.", "r²SCAN puts Cu's and Ag's filled d levels too high, so such a compound's gap is typically 0.6 to 1.1 eV too narrow, and can close."], "caution": "Some of these results are doubtful; see the notes after them.", "values": {"surface_energy_J_per_m2": 0.38, "ionisation_energy_eV": 5.69, "electron_affinity_eV": 5.29, "ionisation_energy_hse06_eV": 6.08, "electron_affinity_hse06_eV": 5.17, "gap_at_face_eV": 0.4, "tensile_surface_stress_averaged_over_directions_N_per_m": -0.3, "outer_atoms_move_out_from_slab_middle_A": {"Ag": -0.96}}, "structure": {"cell": {"a": 3.787, "c": 19.266}, "sites": [["Ag", "3a", 0, 0, 0], ["In", "3b", 0, 0, 0.5], ["S", "6c", 0, 0, 0.2442]], "relaxed_in": "r²SCAN", "starting_structure": "a calculated one from the Materials Project", "slab": {"atoms": 56, "thickness_A": 22.6, "surface_cell": {"a": 6.78, "b": 7.57, "gamma": 73.8}}}, "ground_state": {"method": "r²SCAN", "program": "dft", "energy_above_hull_meV_per_atom": 44, "magnetic_order": "none"}, "notes_on_the_results": {"notes": ["Relaxing forms new Ag–Ag bonds of 2.79 Å.", "It moves Ag atoms by up to 1.6 Å, so the values are of a face that has rearranged, and may no longer end as it was cut.", "Another cut of this face, which the learned potential puts about as low or lower, wasn't calculated to the end or failed a check.", "The remaining notes are on the crystal's structure and ground state.", "The crystal lies 44 meV per atom above another structure of this formula, a measured one (COD 1509402) in space group I-42d."]}, "run_times": {"this_property": ["The learned potential PET-OMat, first guess at the structure, which DFT may not use (4 atoms): 12 s on 4 vCPUs (AMD EPYC).", "The learned potential PET-OMat, screening and relaxations of candidate slabs, 3 runs (at most 128 atoms): from 82 s (1 face) to 4.8 min (13 faces) on 16 vCPUs (AMD EPYC), summing to 7.8 min.", "r²SCAN relaxation in a fixed cell, 6 runs (cell with vacuum): from 20 s (32 atoms, 18 k-points, 5 steps) to 79 s (40 atoms, 12 k-points, 13 steps) on 16 vCPUs, summing to 4.5 min.", "r²SCAN single point, 10 runs: from 14 s (40 atoms, 9 k-points, cell with vacuum) to 2.3 min (56 atoms, 75 k-points, cell with vacuum) on 16 vCPUs (AMD EPYC), summing to 6.4 min.", "r²SCAN single point, 6 runs: from 9 s (4 atoms, 416 k-points) to 19 s (8 atoms, 264 k-points) on 4 vCPUs (AMD EPYC), summing to 86 s.", "r²SCAN single point with band energies, 3 runs (cell with vacuum): from 36 s (32 atoms, 32 k-points, bands at 26 k-points) to 68 s (56 atoms, 20 k-points, bands at 20 k-points) on 16 vCPUs (AMD EPYC), summing to 2.4 min.", "r²SCAN single point with band energies, 2 runs (4 atoms, bands at 1 k-point): 5 s (196 k-points) and 5 s (256 k-points) on 4 vCPUs (AMD EPYC).", "HSE06 single point with band energies (4 atoms, 196 k-points, bands at 2 k-points): 13 s on 16 vCPUs (AMD EPYC).", "HSE06 single point, 4 runs: from 14 s (4 atoms, 196 k-points) to 24 min (40 atoms, 9 k-points, cell with vacuum) on 16 vCPUs (AMD EPYC), summing to 39 min.", "Together these used 16 vCPU-hours.", "These runs were for 4 cuts of its faces together."]}}